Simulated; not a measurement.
{"property": "migration barrier, by several methods", "host": "Ga2O3", "host_structure": "β-phase", "defect": "interstitial Pt", "charge": 2, "unpaired_electrons": 0, "definition": "The highest point of the lowest path that was found on which the guest can travel without end in at least one direction, counted from the defect's lowest form (a form is a relaxed local minimum), at a fixed charge and spin. As for diffusion in equilibrium, the path needn't pass through that form, though a guest that starts there has to get out of it first. The guest may take a host atom's site while that atom stays beside it (within 3.3 Å for the lowest form, unless the path has a lower one, and about 4.5 Å on the way, or 0.3 Å more in the larger cell). It leaves out the energy to form the defect, and any trapping at others. That path is r²SCAN's, for travel along [0 1 0]. A rough first look in r²SCAN tried the charges +2, +1 and 0. This one was taken as the lowest of those over part of the gap. It needn't be the stable one at a given Fermi level.", "in_every_method": "The structures are r²SCAN's, in fixed supercells on the host's r²SCAN lattice, and the other methods' values are at those. A method shares the doubts of those that it builds on. There is no zero-point, thermal or spin–orbit term, and the two functionals have no added dispersion term. The values are for supercells with no spin polarisation, and a state with opposite moments on two parts of the defect can be lower. A charged cell has a uniform background, and no correction, which would nearly cancel in a barrier.", "check_against_measurements": "The only measured barriers of interstitials in oxides were of H, Li and He in TiO₂, SnO₂ and In₂O₃. The methods agreed far better with each other than with those. The search can miss a lower form or path, which no later method would mend, and a measured barrier can include trapping or be along a harder direction.", "methods": [{"method": "r²SCAN", "program": "dft", "how": "Plane-wave PAW DFT, on the host's r²SCAN lattice, with the supercell fixed and all atoms free. Forms were relaxed from many starts and joined by climbing-image elastic bands, in r²SCAN at 420 eV, in 90 sites with one mean-value k-point. The search then went on from its low forms and hops in 240 sites with one mean-value k-point. In all it took 156 relaxations and 128 bands in r²SCAN. r²SCAN's barrier is from single points on the deciding structures, at 520 eV with 2×2×2 k-points. Those runs were made earlier, and aren't among the times below.", "known_error": "It missed 5 measured barriers in oxides by 0.42 eV on average (at worst 1.16 too low).", "barrier_eV": 1.21}, {"method": "HSE06", "program": "dft", "how": "r²SCAN's value, plus the change from r²SCAN to HSE06 in self-consistent single points, in 90 sites at 520 eV with one mean-value k-point.", "known_error": "It missed 5 measured barriers in oxides by 0.44 eV on average (at worst 1.17 too low).", "barrier_eV": 1.46}, {"method": "RPA+ on r²SCAN's orbitals", "program": "dft", "how": "r²SCAN's value, plus the change from r²SCAN to exact exchange with random-phase correlation and a local short-range correction, evaluated once on r²SCAN's orbitals. That is for the whole cell of 90 sites at 500 eV, without the cores' correlation, at the one k-point (½, ½, 0).", "known_error": "It missed 5 measured barriers in oxides by 0.47 eV on average (at worst 1.16 too low). Another k-point moved its change by up to 0.24 eV in a test with a small gap, and by 0.03 or less in four others.", "barrier_eV": 1.36, "each_run_with_its_scf": ["23.8 minutes on 32 vCPUs, with 25 GiB", "24.0 minutes on 32 vCPUs, with 25 GiB"]}, {"method": "RPA+ on HSE06's orbitals", "program": "dft", "how": "HSE06's value, plus the change from HSE06 to exact exchange with random-phase correlation and a local short-range correction, evaluated once on HSE06's orbitals. That is for the whole cell of 90 sites at 500 eV, without the cores' correlation, at the one k-point (½, ½, 0).", "known_error": "It missed 5 measured barriers in oxides by 0.47 eV on average (at worst 1.16 too low). Other k-points moved its change by up to 0.05 eV in five hops in Si and Ge.", "barrier_eV": 1.41, "each_run_with_its_scf": ["31.6 minutes on 32 vCPUs, with 35 GiB", "33.3 minutes on 32 vCPUs, with 35 GiB"]}, {"method": "CCSD(T) embedded in RPA+", "program": "dft", "how": "The value in RPA+ on HSE06's orbitals, plus the change when coupled cluster with singles, doubles and perturbative triples replaces it for a region around the defect, in the same cell and at the same k-point. It keeps about 8 to 11 virtual natural orbitals for each occupied one, with an MP2 correction for more. The rest of the crystal stays in RPA+.", "known_error": "It missed 5 measured barriers in oxides by 0.46 eV on average (at worst 1.13 too low). A larger region or more virtual orbitals moved it by up to 0.03 eV in five simple closed-shell hops.", "why_null": "It wasn't run, since a region of whole shells, with all the nearest neighbours of the atoms that change, would have over about 48 occupied orbitals, the limit that was set for these machines' memory.", "barrier_eV": null}], "structures": {"about": "r²SCAN's places in the smaller cell, in Å, of the atoms near the change, at the minimum and then at the saddle, where like atoms are paired by nearness. The saddle needn't lie beside the minimum, so the arrows needn't show a single hop, and an atom's periodic image may be nearer to the guest than the place that is shown.", "unit_cell_ang": [[12.255, 0.0, 0.0], [0.0, 3.039, 0.0], [-1.386, 0.0, 5.64]], "supercell_ang": [[0.0, -9.117, 0.0], [7.513, -4.558, -5.64], [10.869, 0.0, 5.64]], "atoms": ["Pt 0.00 0.00 0.00 → -0.70 -0.58 0.24", "O -0.98 -1.78 0.46 → -0.95 -2.57 0.31", "O -1.65 0.90 0.58 → -1.24 1.25 0.27", "O 0.98 1.77 -0.46 → 1.28 2.25 -0.65", "Ga 1.68 2.18 1.24 → 1.65 2.27 1.15", "Ga -1.68 -2.18 -1.24 → -1.75 -2.33 -1.38", "Ga -1.60 2.35 1.83 → -1.56 2.40 1.79", "Ga 1.71 0.75 -1.95 → 1.57 0.79 -1.85", "Ga -1.86 0.86 -1.43 → -1.86 0.86 -1.53", "Ga 1.59 3.88 -1.95 → 1.57 3.77 -1.82", "Ga -1.71 -0.75 1.95 → -1.82 -0.76 2.38", "Ga -1.58 -3.88 1.94 → -1.52 -3.79 1.75", "O 1.65 -0.90 -0.58 → 1.17 -0.87 -0.44", "Ga 1.87 -0.86 1.43 → 1.78 -0.79 1.41", "O -3.50 2.36 1.49 → -3.45 2.31 1.45", "O 1.74 2.29 -3.14 → 1.75 2.29 -3.21", "O -1.74 0.72 3.20 → -1.76 0.85 3.26", "O -1.19 3.86 0.65 → -1.18 3.86 0.60", "O 0.40 -0.79 2.61 → 0.36 -0.78 2.65", "O -2.70 2.44 -1.51 → -2.76 2.40 -1.58", "O -3.54 -0.74 1.48 → -3.38 -0.74 1.34", "O -2.74 -0.72 -1.55 → -2.74 -0.76 -1.54", "O -0.39 0.79 -2.61 → -0.32 0.77 -2.54", "O 3.54 0.74 -1.49 → 3.43 0.70 -1.43", "O 0.31 -3.79 2.44 → 0.33 -3.78 2.47", "O 1.20 -3.86 -0.66 → 1.33 -3.85 -0.66", "Ga -4.42 0.83 1.10 → -4.45 0.80 1.11", "O -1.74 -2.29 3.13 → -1.76 -2.37 3.24", "O -2.63 -3.71 -1.38 → -2.73 -3.84 -1.50", "O 0.29 2.24 2.47 → 0.31 2.25 2.45", "O 2.74 0.72 1.54 → 2.68 0.77 1.47", "O -0.30 3.79 -2.44 → -0.32 3.79 -2.47", "O 3.42 3.73 -1.41 → 3.54 3.78 -1.58", "O 2.64 3.72 1.37 → 2.65 3.78 1.42", "O -0.29 -2.24 -2.48 → -0.31 -2.28 -2.53", "O -3.42 -3.72 1.41 → -3.43 -3.76 1.43", "Ga -1.63 3.89 -1.13 → -1.66 3.82 -1.16", "Ga 1.63 -3.89 1.12 → 1.64 -3.82 1.15", "Ga 4.49 2.25 -1.12 → 4.38 2.22 -1.07", "Ga 1.61 -2.34 -1.84 → 1.56 -2.35 -1.82"]}, "run_times": ["r²SCAN single point, in the DFT code, 2 runs (91 atoms): 11 to 12 s each on 16 vCPUs (AMD EPYC).", "HSE06 single point, in the DFT code, 2 runs (91 atoms): 51 to 62 s each on 16 vCPUs (AMD EPYC).", "RPA+ single point on r²SCAN's orbitals, in the DFT code, 2 runs (91 atoms): 1,427 to 1,440 s each on 32 vCPUs (AMD EPYC).", "RPA+ single point on HSE06's orbitals, in the DFT code, 2 runs (91 atoms): 1,897 to 1,999 s each on 32 vCPUs (AMD EPYC)."]}